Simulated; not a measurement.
{"formula": "C4H10Sb", "space_group": "P-1", "property": "electric field gradients and quadrupole couplings", "method": {"name": "r²SCAN+rVV10", "program": "dft", "known_error": "In our tests on 74 crystals, 83 quadrupole couplings of various elements lay typically 10% from the measured ones, and within 25% four times in five, though small ones can be far off."}, "notes": ["The gradients are for atoms at rest. Vzz is the tensor's principal value of largest size. A coupling is the size of eQVzz/h, for the isotope's tabulated quadrupole moment Q (Stone, IAEA, INDC(NDS)-0833, 2021). A site's number counts its element's sites in the structure's order.", "Spin–orbit coupling is left out, which can move the gradients at and beside Sb. In our tests it moved some heavy elements' by next to nothing, and Bi's in Bi₂Se₃ by over half.", "Our tests had no ²H. Where water or a CH₃, NH₃ or NH₄ group turns, a measured coupling is an average, and can be far smaller."], "caution": "Some of these results are doubtful; see the notes after them.", "values": {"sites": {"C1": {"Vzz_1e21_V_per_m2": 0.68, "asymmetry": 0.32}, "C2": {"Vzz_1e21_V_per_m2": 0.54, "asymmetry": 0.13}, "C3": {"Vzz_1e21_V_per_m2": 0.67, "asymmetry": 0.29}, "C4": {"Vzz_1e21_V_per_m2": 0.74, "asymmetry": 0.56}, "C5": {"Vzz_1e21_V_per_m2": 0.7, "asymmetry": 0.89}, "C6": {"Vzz_1e21_V_per_m2": 0.54, "asymmetry": 0.06}, "C7": {"Vzz_1e21_V_per_m2": 0.71, "asymmetry": 0.95}, "C8": {"Vzz_1e21_V_per_m2": 0.72, "asymmetry": 0.48}, "Sb1": {"Vzz_1e21_V_per_m2": -25.8, "asymmetry": 0.16, "Vzz_axis": "at 54° to its shortest bond (to C)", "isotope": "121Sb", "quadrupole_coupling_size_MHz": 339, "highest_NQR_line_MHz": 101}, "Sb2": {"Vzz_1e21_V_per_m2": -26.0, "asymmetry": 0.14, "Vzz_axis": "at 53° to its shortest bond (to C)", "isotope": "121Sb", "quadrupole_coupling_size_MHz": 342, "highest_NQR_line_MHz": 102}, "H1": {"Vzz_1e21_V_per_m2": 2.82, "asymmetry": 0.03, "isotope": "2H", "quadrupole_coupling_size_MHz": 0.195, "highest_NQR_line_MHz": 0.147}, "H2": {"Vzz_1e21_V_per_m2": 2.79, "asymmetry": 0.02, "isotope": "2H", "quadrupole_coupling_size_MHz": 0.193, "highest_NQR_line_MHz": 0.146}, "H3": {"Vzz_1e21_V_per_m2": 2.82, "asymmetry": 0.03, "isotope": "2H", "quadrupole_coupling_size_MHz": 0.195, "highest_NQR_line_MHz": 0.147}, "H4": {"Vzz_1e21_V_per_m2": 2.77, "asymmetry": 0.03, "isotope": "2H", "quadrupole_coupling_size_MHz": 0.191, "highest_NQR_line_MHz": 0.145}, "H5": {"Vzz_1e21_V_per_m2": 2.78, "asymmetry": 0.03, "isotope": "2H", "quadrupole_coupling_size_MHz": 0.192, "highest_NQR_line_MHz": 0.145}, "H6": {"Vzz_1e21_V_per_m2": 2.78, "asymmetry": 0.03, "isotope": "2H", "quadrupole_coupling_size_MHz": 0.192, "highest_NQR_line_MHz": 0.145}, "H7": {"Vzz_1e21_V_per_m2": 2.8, "asymmetry": 0.04, "isotope": "2H", "quadrupole_coupling_size_MHz": 0.194, "highest_NQR_line_MHz": 0.147}, "H8": {"Vzz_1e21_V_per_m2": 2.82, "asymmetry": 0.03, "isotope": "2H", "quadrupole_coupling_size_MHz": 0.195, "highest_NQR_line_MHz": 0.148}, "H9": {"Vzz_1e21_V_per_m2": 2.78, "asymmetry": 0.03, "isotope": "2H", "quadrupole_coupling_size_MHz": 0.192, "highest_NQR_line_MHz": 0.145}, "H10": {"Vzz_1e21_V_per_m2": 2.81, "asymmetry": 0.04, "isotope": "2H", "quadrupole_coupling_size_MHz": 0.194, "highest_NQR_line_MHz": 0.148}, "H11": {"Vzz_1e21_V_per_m2": 2.79, "asymmetry": 0.02, "isotope": "2H", "quadrupole_coupling_size_MHz": 0.193, "highest_NQR_line_MHz": 0.146}, "H12": {"Vzz_1e21_V_per_m2": 2.8, "asymmetry": 0.03, "isotope": "2H", "quadrupole_coupling_size_MHz": 0.194, "highest_NQR_line_MHz": 0.146}, "H13": {"Vzz_1e21_V_per_m2": 2.78, "asymmetry": 0.02, "isotope": "2H", "quadrupole_coupling_size_MHz": 0.192, "highest_NQR_line_MHz": 0.145}, "H14": {"Vzz_1e21_V_per_m2": 2.82, "asymmetry": 0.04, "isotope": "2H", "quadrupole_coupling_size_MHz": 0.195, "highest_NQR_line_MHz": 0.148}, "H15": {"Vzz_1e21_V_per_m2": 2.77, "asymmetry": 0.02, "isotope": "2H", "quadrupole_coupling_size_MHz": 0.192, "highest_NQR_line_MHz": 0.145}, "H16": {"Vzz_1e21_V_per_m2": 2.79, "asymmetry": 0.03, "isotope": "2H", "quadrupole_coupling_size_MHz": 0.193, "highest_NQR_line_MHz": 0.146}, "H17": {"Vzz_1e21_V_per_m2": 2.79, "asymmetry": 0.04, "isotope": "2H", "quadrupole_coupling_size_MHz": 0.193, "highest_NQR_line_MHz": 0.147}, "H18": {"Vzz_1e21_V_per_m2": 2.82, "asymmetry": 0.04, "isotope": "2H", "quadrupole_coupling_size_MHz": 0.195, "highest_NQR_line_MHz": 0.148}, "H19": {"Vzz_1e21_V_per_m2": 2.82, "asymmetry": 0.04, "isotope": "2H", "quadrupole_coupling_size_MHz": 0.195, "highest_NQR_line_MHz": 0.148}, "H20": {"Vzz_1e21_V_per_m2": 2.79, "asymmetry": 0.04, "isotope": "2H", "quadrupole_coupling_size_MHz": 0.193, "highest_NQR_line_MHz": 0.147}}}, "structure": {"cell": {"a": 6.341, "b": 8.704, "c": 11.503, "alpha": 109.9, "beta": 92.09, "gamma": 100.67}, "sites": [["C", "2i", 0.1079, 0.2224, 0.0238], ["C", "2i", 0.1771, 0.6631, 0.4776], ["C", "2i", 0.2168, 0.1522, 0.3416], ["C", "2i", 0.2427, 0.1535, 0.9192], ["C", "2i", 0.2696, 0.8164, 0.4464], ["C", "2i", 0.292, 0.6129, 0.7924], ["C", "2i", 0.3132, 0.5053, 0.8703], ["C", "2i", 0.3384, 0.0275, 0.261], ["Sb", "2i", 0.221, 0.2388, 0.7612], ["Sb", "2i", 0.2341, 0.7668, 0.2471], ["H", "2i", 0.065, 0.8202, 0.0067], ["H", "2i", 0.0036, 0.6202, 0.4492], ["H", "2i", 0.0475, 0.126, 0.3048], ["H", "2i", 0.1421, 0.359, 0.0601], ["H", "2i", 0.1238, 0.598, 0.7575], ["H", "2i", 0.1396, 0.1824, 0.1021], ["H", "2i", 0.1928, 0.9204, 0.4927], ["H", "2i", 0.2009, 0.017, 0.8806], ["H", "2i", 0.2195, 0.1523, 0.4367], ["H", "2i", 0.2164, 0.5335, 0.9486], ["H", "2i", 0.2007, 0.6888, 0.5777], ["H", "2i", 0.2537, 0.5586, 0.4317], ["H", "2i", 0.2882, 0.2796, 0.3473], ["H", "2i", 0.3311, 0.0263, 0.1656], ["H", "2i", 0.3526, 0.7459, 0.8461], ["H", "2i", 0.3835, 0.5808, 0.7118], ["H", "2i", 0.4148, 0.1892, 0.9525], ["H", "2i", 0.4428, 0.8578, 0.4748], ["H", "2i", 0.4808, 0.5246, 0.9074], ["H", "2i", 0.5093, 0.0601, 0.2964]], "relaxed_in": "r²SCAN+rVV10", "starting_structure": "a measured one from the Crystallography Open Database"}, "ground_state": {"method": "r²SCAN+rVV10", "program": "dft", "energy_above_hull_meV_per_atom": 109, "magnetic_order": "none"}, "notes_on_the_results": {"notes": ["By Löwdin's projections, Sb1's p orbital along the axis of Vzz holds 1.21 electrons, and the two across it 0.86 each on average; Sb2's p orbital along the axis of Vzz holds 1.21 electrons, and the two across it 0.86 each on average. These counts move charge from anions to cations, so they compare only between sites with like neighbours, and to about 0.03 electron. In our tests such counts followed large changes of a gradient, but not always those of about 10%.", "Where the asymmetry is near 1, Vzz's sign and axis say little.", "The remaining notes are on the crystal's structure and ground state.", "Its volume ends 6% smaller than in the measured structure from which it began. The calculation leaves out thermal and zero-point expansion.", "In our tests on crystals of molecules, so narrow a gap in r²SCAN+rVV10 was typically 25 to 40% narrower than HSE06's, which may itself be too narrow."]}, "run_times": {"this_property": ["r²SCAN+rVV10 single point with electric field gradients (60 atoms, 72 k-points): 23 s on 16 vCPUs (AMD EPYC).", "r²SCAN+rVV10 single point (60 atoms, 72 k-points): 29 s on 16 vCPUs (AMD EPYC).", "Together these used 14 vCPU-minutes."]}}